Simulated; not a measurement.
{"formula": "BaAgScS3", "space_group": "Pnma", "property": "point defect", "of": {"defect": "N on S's site", "site": ["S", "4c", 0.4097, 0.25, 0.0684]}, "method": {"name": "HSE06 supercell at one k-point, with the atoms held where r²SCAN left them after a search in PBEsol, and corrected for its size", "program": "VASP 6.6.1, with our DFT code for the band gap and the permittivities, and pydefect 0.10.1 for the correction"}, "notes": ["Charges from +1 to −1 were calculated, in a supercell of 72 atoms whose images lie 10.1 Å apart. There, at one mean-value k-point, away from Γ, VASP relaxed twelve defect structures with PBEsol, and then, with r²SCAN, the best at each charge that the defect held. A relaxation stops, often at its first step in the second functional, once it is predicted to gain under 4 meV more in the first or 8 meV in the second, and that gain is counted. One that runs out of steps may have up to 50 meV left. The size correction (after Kumagai and Oba) uses a static permittivity of 13 to 20 by axis. Of three sites it is on the one that is lowest at a charge of −1, by 0.79 and 1.49 eV in PBEsol. Its other charges were started only there, and on another site its levels may differ.", "Only the nearest neighbours are listed, so longer bonds may be left out.", "The remaining notes are on the crystal's structure and ground state.", "r²SCAN puts Cu's and Ag's filled d levels too high, so such a compound's gap is typically 0.6 to 1.1 eV too narrow, and can close."], "caution": "Some of these results are doubtful; see the notes after them.", "values": {"host_band_gap_eV": 1.88, "stable_charges": [1, 0, -1], "transition_levels": [{"charges": "+1/0", "above_valence_band_eV": null, "below_conduction_band_eV": null}, {"charges": "0/-1", "above_valence_band_eV": null, "below_conduction_band_eV": null}]}, "structure": {"cell": {"a": 13.721, "b": 4.006, "c": 10.132}, "sites": [["Ag", "4c", 0.0047, 0.25, 0.0959], ["Ba", "4c", 0.2651, 0.25, 0.5464], ["Sc", "4c", 0.4837, 0.25, 0.838], ["S", "4c", 0.1073, 0.25, 0.8612], ["S", "4c", 0.136, 0.25, 0.2666], ["S", "4c", 0.4097, 0.25, 0.0684]], "relaxed_in": "r²SCAN", "starting_structure": "a calculated one from the Open Quantum Materials Database"}, "ground_state": {"method": "r²SCAN", "program": "our DFT code", "energy_above_hull_meV_per_atom": 22, "magnetic_order": "none"}, "notes_on_the_results": {"notes": ["VASP then ran HSE06 on three of the defect's structures and on the perfect cell, with the atoms held. Those are the states that were stable in r²SCAN or might become so, and the hybrid hasn't tested any other charge. The valence-band top is the perfect cell's highest level, moved by r²SCAN's step from its k-point to the true top, and the gap of 1.9 eV is HSE06's by our DFT code.", "A carrier is widely spread in the hybrid. In so small a cell its exchange with itself and the size correction then make its level too deep, so that isn't settled. In our tests such acceptors came out 0.15 to 0.35 eV deeper than measured.", "As the Fermi level rises through the gap, the defect's charge goes from +1 to 0, then −1. (+1/0) isn't settled, and came out 0.09 eV above the valence-band top and 1.80 eV below the conduction-band bottom. (0/−1) isn't settled, and came out 0.12 eV above the valence-band top and 1.76 eV below the conduction-band bottom.", "Counting from the valence-band top, the study from r²SCAN's energies, in the same gap, has (0/−1) shallow, about 0.035 eV from the valence-band top by a hydrogen-like model.", "At a charge of −1, it has 3 Sc at 2.05 to 2.08 Å and 2 Ba at 3.29 Å, where S had 3 Sc at 2.55 to 2.66 Å and 2 Ba at 3.13 Å, and lies 0.4 Å off the site. At a charge of 0, with one unpaired electron and 63% of the atoms' spin on six S, it has 3 Sc at 2.05 to 2.08 Å and 2 Ba at 3.32 Å, where S had 3 Sc at 2.55 to 2.66 Å and 2 Ba at 3.13 Å, and lies 0.4 Å off the site. At a charge of +1, it has 1 S at 1.76 Å and 2 Sc at 2.04 to 2.07 Å, where S had 3 Sc at 2.55 to 2.66 Å and 2 Ba at 3.13 Å (of which 2 Ba are now 3.41 to 4.58 Å away and 1 Sc is now 3.62 Å away), and lies 1.5 Å off the site.", "At a charge of 0 a carrier has a wide orbital, which in so small a cell gains up to 0.08 eV too much by exchange with itself, so it may be bound that much less."], "on_the_method": {"known_error": "Only two deep acceptors' levels were checked, which were 0.06 and 0.13 eV deeper than measured."}}, "run_times": {"this_property": ["Our DFT code, r²SCAN single point (24 atoms, 20 k-points): 15 s on 4 vCPUs (Intel Xeon).", "Our DFT code, HSE06 single point (24 atoms, 32 k-points): 2.3 min on 32 vCPUs (Intel Xeon).", "Our DFT code, r²SCAN single point with band energies (24 atoms, 63 k-points, bands at 4 k-points): 12 s on 16 vCPUs (Intel Xeon).", "Our DFT code, r²SCAN DFPT Γ-point phonons, permittivity and Born charges with their ground state (24 atoms, 48 k-points, further k-points of its own for the field's response): 4.8 min on 16 vCPUs (Intel Xeon).", "pydefect, finite-size charge corrections, 18 runs: 1 to 3 s each on 4 vCPUs, summing to 33 s.", "Its runs, timed or not, include those on the perfect crystal, and the semilocal search for the defect's structures."]}}